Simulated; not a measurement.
{"formula": "Rb4PbGe3Br12", "space_group": "Im-3m", "property": "electric field gradients and quadrupole couplings", "method": {"name": "r²SCAN+rVV10", "program": "dft", "known_error": "In our tests on 74 crystals, 83 quadrupole couplings of various elements lay typically 10% from the measured ones, and within 25% four times in five, though small ones can be far off."}, "notes": ["The gradients are for atoms at rest. Vzz is the tensor's principal value of largest size. A coupling is the size of eQVzz/h, for the isotope's tabulated quadrupole moment Q (Stone, IAEA, INDC(NDS)-0833, 2021). A site's number counts its element's sites in the structure's order.", "Spin–orbit coupling is left out, which can move the gradients at and beside Pb. In our tests it moved some heavy elements' by next to nothing, and Bi's in Bi₂Se₃ by over half.", "The remaining notes are on the crystal's structure and ground state.", "The ground state's two gaps alone don't show whether spin–orbit coupling has inverted the bands.", "Without spin–orbit coupling, the gap in r²SCAN+rVV10 of a compound of Pb, Bi or Po can be far wider than the real one, as it is in PbTe and Bi₂Te₃.", "With spin–orbit coupling a gap in r²SCAN+rVV10 is usually too narrow, unless the bands are inverted, so it needn't be nearer the real one than the gap without."], "structure": {"cell": {"a": 11.125}, "sites": [["Rb", "8c", 0.25, 0.25, 0.25], ["Pb", "2a", 0, 0, 0], ["Ge", "6b", 0, 0.5, 0.5], ["Br", "12d", 0.25, 0, 0.5], ["Br", "12e", 0.2594, 0, 0]], "relaxed_in": "r²SCAN+rVV10", "starting_structure": "a calculated one from the Alexandria database"}, "values": {"sites": {"Rb": {"Vzz_1e21_V_per_m2": 0.57, "asymmetry": 0.0, "isotope": "87Rb", "quadrupole_coupling_size_MHz": 1.84, "highest_NQR_line_MHz": 0.919}, "Pb": {"Vzz_1e21_V_per_m2": 0.0}, "Ge": {"Vzz_1e21_V_per_m2": -1.97, "asymmetry": 0.0, "isotope": "73Ge", "quadrupole_coupling_size_MHz": 9.33, "highest_NQR_line_MHz": 1.55}, "Br1": {"Vzz_1e21_V_per_m2": 29.1, "asymmetry": 0.0, "Vzz_axis": "along ⟨100⟩ (towards a neighbouring Ge)", "isotope": "79Br", "quadrupole_coupling_size_MHz": 217, "highest_NQR_line_MHz": 109}, "Br2": {"Vzz_1e21_V_per_m2": 23.4, "asymmetry": 0.0, "Vzz_axis": "along ⟨100⟩ (along its bonds to Ge and Pb)", "isotope": "79Br", "quadrupole_coupling_size_MHz": 175, "highest_NQR_line_MHz": 87.4}}}, "ground_state": {"method": "r²SCAN+rVV10", "program": "dft", "energy_above_hull_meV_per_atom": 51, "magnetic_order": "none"}, "notes_on_the_results": {"notes": ["By Löwdin's projections, Br1's p orbital along the axis of Vzz holds 1.59 electrons, and the two across it 1.93 each on average; Br2's p orbital along the axis of Vzz holds 1.61 electrons, and the two across it 1.93 each on average. These counts move charge from anions to cations, so they compare only between sites with like neighbours, and to about 0.03 electron. In our tests such counts followed large changes of a gradient, but not always those of about 10%."]}, "run_times": {"this_property": ["r²SCAN+rVV10 single point with electric field gradients (20 atoms, 4×4×4 k-mesh): 55 s on 4 vCPUs (Intel Xeon).", "r²SCAN+rVV10 single point (20 atoms, 4×4×4 k-mesh): 50 s on 4 vCPUs (Intel Xeon).", "Together these used 7.0 vCPU-minutes."]}}